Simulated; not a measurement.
{"material": "amorphous Si₆₈H₂₀N₁₂ at 2.154 g/cm³", "nominal_atomic_percent": {"H": 20.0, "N": 12.0, "Si": 68.0}, "how_its_cells_were_made": "Learned potentials (NEPs) cooled 6 melts of about 116 atoms (starting temperature 2900 to 3300 K) at 6.3 to 28 K/ps, at the stated density. Of several coolings of each, the amorphous one of lowest energy was annealed by the learned potential PET-MAD. The amorphous ones were 6 from NEP89. VASP, in r²SCAN+rVV10 without spin, then relaxed each glass's atoms at 0 K. Springs hindered gas molecules from forming while it was hot. The density is an input. So fast a quench leaves far more dangling bonds than a real film has, and the composition may really crystallise or unmix.", "cell": "Number 6 of 6. One cell's values scatter about the glass's.", "atoms_in_the_cell": {"H": 24, "N": 14, "Si": 80}, "structure": {"method": "A learned potential's quench, last relaxed in r²SCAN+rVV10 by our DFT code.", "cubic_cell_side_angstrom": 12.39, "positions_angstrom": {"H": [[7.93, 8.98, 1.26], [9.13, 9.56, 8.37], [2.07, 10.46, 8.2], [7.69, 5.64, 8.2], [10.45, 8.27, 0.9], [9.66, 7.74, 9.37], [0.64, 6.78, 0.07], [11.46, 8.14, 3.07], [8.72, 12.36, 3.67], [9.11, 8.48, 2.9], [8.37, 6.59, 0.97], [8.8, 8.16, 11.5], [4.4, 8.84, 7.91], [11.6, 9.43, 10.06], [2.02, 7.2, 10.17], [3.81, 4.43, 9.73], [6.48, 8.8, 11.8], [6.47, 5.86, 2.32], [8.0, 10.58, 3.59], [12.3, 5.09, 1.02], [10.55, 11.09, 7.09], [1.13, 8.41, 9.16], [4.95, 11.58, 7.67], [4.8, 8.62, 5.66]], "N": [[1.51, 4.5, 8.7], [1.66, 3.91, 11.33], [9.24, 0.75, 6.09], [6.59, 10.01, 8.74], [6.44, 0.6, 6.08], [4.3, 11.21, 5.17], [11.61, 4.38, 1.25], [7.89, 10.62, 6.31], [4.31, 9.05, 10.53], [8.01, 0.06, 8.47], [7.53, 7.96, 6.94], [5.97, 5.59, 3.16], [6.15, 7.4, 9.25], [2.78, 6.55, 10.39]], "Si": [[4.35, 4.88, 0.7], [8.03, 7.72, 5.24], [10.81, 3.63, 12.31], [6.52, 12.37, 0.24], [5.5, 2.13, 3.13], [2.97, 6.31, 5.85], [11.87, 10.89, 6.43], [9.78, 0.69, 4.44], [11.66, 5.79, 4.17], [7.85, 9.51, 7.64], [2.18, 1.12, 8.58], [12.14, 10.82, 10.2], [10.91, 0.36, 0.77], [5.16, 5.69, 6.37], [1.49, 11.05, 11.81], [5.12, 9.72, 4.7], [4.09, 7.42, 11.22], [3.63, 1.63, 10.36], [0.27, 2.77, 11.03], [4.7, 4.39, 2.92], [11.4, 10.94, 2.25], [4.86, 12.31, 6.39], [7.89, 12.31, 6.72], [4.79, 3.39, 6.75], [12.29, 2.37, 6.53], [9.7, 5.02, 10.8], [1.35, 2.93, 3.49], [5.3, 8.91, 9.09], [10.32, 5.62, 7.2], [2.33, 4.92, 10.12], [7.88, 9.11, 12.17], [12.14, 8.57, 6.25], [6.45, 4.07, 10.27], [12.16, 4.67, 6.13], [7.05, 2.01, 1.28], [2.31, 9.83, 3.28], [10.15, 1.79, 7.16], [6.51, 4.03, 0.16], [3.84, 10.55, 11.36], [1.33, 7.53, 1.17], [6.32, 2.19, 5.35], [4.41, 9.11, 2.52], [1.72, 8.19, 4.91], [0.68, 2.9, 8.68], [7.0, 11.49, 9.53], [3.22, 1.63, 6.54], [6.13, 6.38, 10.66], [4.76, 3.17, 9.09], [0.95, 11.46, 8.25], [7.93, 5.85, 12.14], [3.68, 7.27, 1.07], [0.74, 0.86, 0.05], [5.17, 12.37, 10.68], [8.24, 11.24, 11.47], [1.22, 6.59, 3.28], [10.3, 12.16, 10.95], [9.27, 1.1, 9.22], [9.42, 2.16, 1.25], [2.66, 4.86, 3.98], [1.39, 1.12, 5.0], [11.87, 12.06, 4.34], [9.7, 2.81, 3.51], [0.94, 9.85, 1.38], [3.91, 0.51, 2.34], [2.2, 1.86, 1.56], [7.4, 9.92, 4.77], [8.5, 3.39, 9.48], [8.97, 3.79, 7.2], [2.98, 3.15, 12.22], [0.24, 7.54, 8.33], [8.05, 3.72, 5.04], [11.63, 3.9, 2.93], [2.96, 11.83, 4.19], [10.64, 6.62, 9.27], [10.41, 8.84, 2.28], [6.73, 6.7, 7.81], [10.32, 7.19, 5.46], [1.35, 5.69, 7.43], [4.78, 11.0, 1.13], [6.8, 5.71, 4.67]]}}, "density": {"method": "It's an input.", "g_per_cm3": 2.15}, "pressure": {"method": "The static pressure at that density, in r²SCAN+rVV10 by our DFT code.", "known_error": "It was within 1.5 GPa of VASP's in 19 films. It depends on the quench, and isn't a prediction of a deposited film's stress.", "gpa": 0.8}, "thermal_conductivity": {"method": "Calculated by the harmonic theory of Allen and Feldman, in r²SCAN+rVV10 without spin, by our plane-wave PAW DFT code. That relaxed the cell's atoms again at its volume, to 0.003 eV/Å, and found its force constants by perturbation theory, at 500 eV and the k-point (¼, ¼, ¼). They were interpolated to 4×4×4 wavevectors, with the long-ranged forces of the Born charges. A mode's diffusivity sums its couplings to the others by the heat flux, and we gave that sum's delta function a Gaussian's standard deviation of 1.2 meV, which is four spacings of the lower half of the modes. The modes have Bose–Einstein statistics, and the structure is frozen at every temperature. Anharmonicity, the long free paths of sound waves, any electrons' heat and a film's interfaces are left out.", "known_error": "It failed its check, and can read far too low. For 17 films of silicon nitride, silicon and carbon at room temperature, it gave a median 0.7 of the measured value, and 0.4 to 1.0 for eight in ten. It told them apart no better than one constant does. Hydrogenated silicon came out at a third of the measured value, and a bulk diamond-like carbon at under a tenth. Three carbon films read 0.8 to 1.5 at room temperature, and 0.4 to 0.9 at 100 K.", "cautions": ["Some of these results are doubtful; see the notes after them."], "at_300_k_w_per_m_k": 0.634, "along_x_y_and_z_at_300_k_w_per_m_k": [0.597, 0.655, 0.649], "by_temperature_w_per_m_k": {"100 K": 0.375, "150 K": 0.494, "200 K": 0.564, "250 K": 0.607, "300 K": 0.634, "400 K": 0.665, "500 K": 0.681, "600 K": 0.69}, "notes_on_the_results": {"cautions": ["In this cell, halving or doubling the Gaussian changes the value at 100 K by 12%."]}}, "dielectric_response": {"method": "Perturbation theory in r²SCAN+rVV10 by our DFT code, on a shifted 2×2×2 mesh, with the ions' part from the harmonic modes at Γ. One soft mode can dominate that part in a cell.", "known_error": "These weren't checked against measurements, and defect levels in a quenched cell's gap can inflate them. In 16 cells the electronic constant was a median 7% above that of a method in VASP, and the static one 11%.", "electronic_dielectric_constant": 10.7, "static_dielectric_constant": 12.4, "mean_born_charges_e": {"H": -0.49, "N": -3.09, "Si": 0.69}}, "run_times": ["r²SCAN+rVV10 relaxation, perturbation theory with a field and Allen–Feldman sums in our DFT code (118 atoms): 1,978 s on 16 vCPUs (AMD EPYC)."]}